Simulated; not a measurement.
{"formula": "Cs2LaNpSe4", "space_group": "P-3m1", "property": "orbital make-up of the electronic states", "method": {"name": "r²SCAN+rVV10, with Löwdin's projections of the states", "program": "our DFT code", "known_error": "In our tests on 61 crystals, our DFT code and VASP agreed within 0.05 eV on a centre and 1 point on a share nine times in ten, but another choice of orbitals often changes a share by 10 to 60% of itself, and typically moves a centre by 0.1 eV, or by 0.3 for an early metal's d and 0.7 for a metal's p."}, "notes": ["Our DFT code projects the states on free atoms' orbitals, made orthogonal by Löwdin's method, and our own script averages over energy, so counts and shares are approximate.", "A shell's centre is the mean energy of the middle 80% of its filled states, over all its element's atoms, and its marks are the means around their 10% and 90% points. Its count includes its share of the bonds, so a formally empty shell has one too.", "Energies are from the valence-band top, and states are counted down to −12 eV, or −17 for Cs 5p, La 5d, Np 6d and Se 4p. A shell may have gaps between its marks, so its centre is a mean and needn't be a level. Weight in a distant band can pull a mark far out, and the centre too.", "In reality the 5f states of Np are much changed by spin–orbit coupling and by correlation, which are left out, so their figures are only a rough guide.", "The shares of the highest filled and the lowest empty state are means over any states that are degenerate with them. Those within 0.3 eV can differ, since a flatter band nearby can outweigh that state.", "The rest of the states lies in shells that aren't named, such as most elements' outer s, or in no orbital, as between the atoms. Most metals' empty p shells aren't projected on, so their neighbours' counts and shares take in part of that weight.", "The empty d shell of Cs isn't projected on, so the other atoms' shares take in part of that weight.", "The d shells of La and Np are wide enough to take in part of the neighbours' states, so their weight in the filled states can be too high.", "The f shell of La is empty in the free atom, so its count is mixed in from other states, and its weight in the filled states depends much on the projection.", "These states are calculated without spin–orbit coupling, which would split Cs 5p and Se 4p.", "The remaining notes are on the crystal's structure and ground state.", "A partly filled 5f shell has several states in r²SCAN, and a calculation can end in one that is up to 0.1 eV per atom above the lowest, with another gap and another ranking of the magnetic orders.", "The ground state's moments on neptunium are the spins alone, without the orbital moments that spin–orbit coupling brings. The real moments on neptunium, and their order, may be quite different, or they may vanish.", "r²SCAN puts the filled 5f levels of neptunium too high and the empty ones too low, so the real gap may be much wider than r²SCAN's.", "With spin–orbit coupling a gap in r²SCAN+rVV10 is usually too narrow, so it needn't be nearer the real one than the gap without.", "r²SCAN+rVV10 can choose the wrong magnetic order, or give one to a crystal that really has none."], "caution": "The crystal's structure or ground state is in some doubt; see the notes after the results.", "structure": {"cell": {"a": 4.4, "c": 16.599}, "sites": [["Cs", "2d", "1/3", "2/3", 0.2524], ["La", "1a", 0, 0, 0], ["Np", "1b", 0, 0, 0.5], ["Se", "2d", "1/3", "2/3", 0.5934], ["Se", "2d", "1/3", "2/3", 0.9015]], "relaxed_in": "r²SCAN+rVV10", "starting_structure": "a calculated one from the Open Quantum Materials Database"}, "values": {"filled_shells": {"Cs 5p": {"electrons_per_atom": 6.0, "centre_eV": -9.68, "lower_mark_eV": -10.0, "upper_mark_eV": -9.5}, "La 5d": {"electrons_per_atom": 1.7, "centre_eV": null, "lower_mark_eV": null, "upper_mark_eV": -2.6}, "La 4f": {"electrons_per_atom": 0.2, "centre_eV": -2.36, "lower_mark_eV": -3.2, "upper_mark_eV": -2.0}, "Np 6d": {"electrons_per_atom": 1.9, "centre_eV": null, "lower_mark_eV": null, "upper_mark_eV": -2.3}, "Np 5f": {"electrons_per_atom": 4.2, "centre_eV": -0.93, "lower_mark_eV": -2.1, "upper_mark_eV": -0.5}, "Se 4p": {"electrons_per_atom": 4.8, "centre_eV": -2.89, "lower_mark_eV": -3.8, "upper_mark_eV": -2.2}}, "shares_within_0.3_eV_of_the_valence_band_top_percent": {"Np 5f": 67, "Se 4p": 27, "Np 6d": 5, "the rest": 2}, "shares_within_0.3_eV_of_the_conduction_band_bottom_percent": {"La 5d": 43, "Np 6d": 23, "Se 4p": 7, "Np 5f": 2, "La 4f": 1, "the rest": 24}, "shares_of_the_highest_filled_state_percent": {"Np 5f": 64, "Se 4p": 34, "the rest": 1}, "shares_of_the_lowest_empty_state_percent": {"Np 6d": 39, "La 5d": 30, "Se 4p": 5, "the rest": 26}, "other_spins_edge_below_the_valence_band_top_eV": 1.89, "other_spins_edge_above_the_conduction_band_bottom_eV": 0.15, "top_and_bottom_have_opposite_spins": false}, "ground_state": {"method": "r²SCAN+rVV10", "program": "our DFT code", "energy_above_hull_meV_per_atom": 1, "magnetic_order": "ferromagnetic", "kind_of_order_is_decided_in_this_method": false}, "notes_on_the_results": {"notes": ["Part of La 5d lies far down, among the s bands, which pull its lower mark down to −11.6 eV, and can pull its centre too, which comes out at −3.88 eV, so neither is given as a value.", "Part of Np 6d lies far down, among the s bands, which pull its lower mark down to −13.0 eV, and can pull its centre too, which comes out at −4.31 eV, so neither is given as a value.", "The highest energy at which Cs 5p holds most of the states is −9.44 eV, and the next band begins 4.90 eV above that.", "The remaining notes are on the crystal's structure and ground state.", "The magnetic order is undecided, since the lowest states are too close to rank with confidence."]}, "run_times": {"this_property": ["Our DFT code, r²SCAN+rVV10 single point with density of states (8 atoms, 192 k-points, 900-point k-mesh for the density of states, spin-polarised): 45 s on 16 vCPUs (Intel Xeon)."]}}